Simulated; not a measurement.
{"formula": "Rb4GaCl5", "space_group": "I4", "property": "band gap", "method": {"name": "HSE06, without phonons or spin–orbit coupling, but for the values that name the coupling", "program": "dft"}, "notes": ["Coordinates of k are in the reciprocal axes of the conventional cell."], "values": {"band_gap_eV": 4.8, "gap_type": "indirect, but nearly direct", "valence_top_at": "zone-boundary point k = (0.5, 0.5, 0.5)", "conduction_bottom_at": "zone-boundary point k = (0.5, 0, 0.5)", "least_direct_gap_eV": 4.82, "least_direct_gap_at": "zone-boundary point k = (0.5, 0, 0.5)", "band_gap_with_spin_orbit_eV": 4.79}, "structure": {"cell": {"a": 10.108, "c": 6.509}, "sites": [["Rb", "8c", 0.097, 0.2948, 0], ["Ga", "2a", 0, 0, 0.5261], ["Cl", "2a", 0, 0, 0.143], ["Cl", "8c", 0.0946, 0.2916, 0.5003]], "relaxed_in": "r²SCAN+rVV10", "starting_structure": "a calculated one from the Alexandria database"}, "ground_state": {"method": "r²SCAN+rVV10", "program": "dft", "energy_above_hull_meV_per_atom": 73, "band_gap_eV": 4.23, "magnetic_order": "none"}, "notes_on_the_results": {"notes": ["The gap with spin–orbit coupling is HSE06's, less the 0.01 eV that the coupling takes from the gap in r²SCAN on this structure."], "on_the_method": {"known_error": "In our tests on ten ionic halides to which it gave 4 to 6 eV, HSE06 was 1.1 to 2.6 eV narrower than the measured band gap."}}, "run_times": {"this_property": ["HSE06 single point with band energies (10 atoms, 3×3×3 k-mesh, bands at 4 k-points): 26 s on 16 vCPUs (Intel Xeon).", "r²SCAN single point, 2 runs (10 atoms): 10 s (32 k-points) and 22 s (108 k-points) on 4 vCPUs (Intel Xeon).", "r²SCAN single point with band energies, 3 runs (10 atoms, 32 k-points): from 17 s (bands at 15 k-points) to 33 s (bands at 38 k-points) on 4 vCPUs (Intel Xeon), summing to 75 s.", "r²SCAN+SOC single point with band energies (10 atoms, 32 k-points, with a search for the band edges over many further k-points): 54 s on 16 vCPUs (Intel Xeon).", "Together these used 28 vCPU-minutes.", "Of these, the runs added for a study of the band edges with spin–orbit coupling (methods run: r²SCAN, r²SCAN+SOC) used 22 vCPU-minutes.", "A calculation may also rest on runs that weren't added for it."]}}